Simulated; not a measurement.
{"formula": "TbMn2Si2", "space_group": "I4/mmm", "property": "magnetic ground state among collinear orders", "method": {"name": "r²SCAN", "program": "our DFT code", "known_error": "On metals of V to Ni other than oxides and halides in our tests, it told rightly whether a magnet has a net moment or is an antiferromagnet in 82 of 96, made strong magnets' net moments 14% too large on average, and gave moments to 13 of 22 that have no magnetic order. Its competing phases and elements may have used one too. Put on one zero, their energies agreed within 0.13 meV per atom in nine of ten, but about one magnetic run in fifty ended in another state."}, "notes": ["The moments are spins alone, and a site's is that within a sphere whose radius is about 0.4 of its atom's shortest bond.", "Tb is calculated as trivalent, with its 4f electrons held in the core, so their moment and levels are left out. Its PAW file is pslibrary's, regenerated with an added f projector that was set by agreement with VASP.", "r²SCAN can give a metal moments that are too large, or that the real one lacks, and can choose the wrong order.", "r²SCAN's large moments on Mn made several metals' volumes over 5% too large in our tests."], "caution": "Some of these results are doubtful; see the notes after them.", "values": {"magnetic_order_without_4f_moments": "antiferromagnetic", "kind_of_order_is_decided_in_this_method": true, "net_moment_without_4f_moments_μB_per_formula_unit": 0.0, "site_moments_without_4f_moments_μB": {"Tb": [0.04, -0.04], "Mn": [3.18, -3.18], "Si": [0.04, -0.04]}, "list_of_orders": [{"order": "the ground state's order (spins opposed in half of the Mn–Mn pairs at 2.81 Å, half at 3.97 Å and half at 5.28 Å)", "energy_meV_per_magnetic_atom": -68}, {"order": "spins opposed in all of the Mn–Mn pairs at 2.81 Å, none at 3.97 Å and all at 5.28 Å", "energy_meV_per_magnetic_atom": -48}, {"order": "spins opposed in all of the Mn–Mn pairs at 2.81 Å, none at 3.97 Å and none at 5.28 Å", "energy_meV_per_magnetic_atom": -13.2}, {"order": "parallel spins", "energy_meV_per_magnetic_atom": 0}]}, "structure": {"cell": {"a": 3.967, "c": 10.567}, "sites": [["Tb", "2a", 0, 0, 0], ["Mn", "4d", 0, 0.5, 0.25], ["Si", "4e", 0, 0, 0.3862]], "relaxed_in": "r²SCAN", "starting_structure": "a calculated one from the Materials Project"}, "measured": ["The measured magnetic order is ferrimagnetic, with Mn moments canted between layers (quoted by Huang et al., Scientific Reports, 2022). The calculation holds the 4f electrons of Tb in the core, and so leaves out their moments.", "The measured ordered moment of its Tb atoms is 8.9 μB, at 4.2 K, by neutron diffraction, on a powder (Mushnikov et al., Physics of the Solid State, 2018). The calculation holds the 4f electrons of Tb in the core, and so leaves out their moments.", "A real order can be non-collinear, or repeat over a longer distance than any of the few arrangements that are calculated.", "An ordered moment that is measured by neutrons includes the orbital part, and in an antiferromagnet is lowered by zero-point fluctuations of the spins, while a calculated one is the spin within a sphere."], "ground_state": {"method": "r²SCAN", "program": "our DFT code", "energy_above_hull_meV_per_atom": 0}, "notes_on_the_results": {"notes": ["By their coarse meshes of k-points, the list's energies can be several meV off.", "Spins are opposed in half of the Mn–Mn pairs at 2.81 Å and in half at 3.97 Å. The spins form (101) layers 1.9 Å apart, two up and two down.", "This is the lowest state found from 24 collinear starts. The list's distances and energies, per Mn, are from rougher runs with fewer k-points, on one structure close to the final one. With the two compared states relaxed and with the full k-points, this state lies 36 meV per Mn below parallel spins. The list leaves out further states, from −33 up.", "In its magnetic order, a distortion strains the crystal by up to 0.4% and shifts atoms by up to 0.01 Å, which is averaged out in the structure that is given."]}}